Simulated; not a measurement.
{"formula": "Ti2Pd5Pt5", "space_group": "C2/m", "property": "orbital make-up of the electronic states", "method": {"name": "r²SCAN, with Löwdin's projections of the states", "program": "our DFT code", "known_error": "In our tests on 61 crystals, our DFT code and VASP agreed within 0.05 eV on a centre and 1 point on a share nine times in ten, but another choice of orbitals often changes a share by 10 to 60% of itself, and typically moves a centre by 0.1 eV, or by 0.3 for an early metal's d and 0.7 for a metal's p."}, "notes": ["Our DFT code projects the states on free atoms' orbitals, made orthogonal by Löwdin's method, and our own script averages over energy, so counts and shares are approximate.", "A shell's centre is the mean energy of the middle 80% of its filled states, over all its element's atoms, and its marks are the means around their 10% and 90% points. Its count includes its share of the bonds, so a formally empty shell has one too.", "Energies are from the Fermi level, and states are counted down to −12 eV, or −17 for Ti 3d. A shell may have gaps between its marks, so its centre is a mean and needn't be a level. Weight in a distant band can pull a mark far out, and the centre too.", "Densities of states are of both spins, and are converged to about 5%, except beside narrow peaks and in dips. Those at the Fermi level are averaged over about 0.1 eV, so beside a steep edge they take in its tail.", "The rest of the states lies in shells that aren't named, such as most elements' outer s, or in no orbital, as between the atoms. Most metals' empty p shells aren't projected on, so their neighbours' counts and shares take in part of that weight.", "These states are calculated without spin–orbit coupling, which would split Pt 5d."], "values": {"filled_shells": {"Ti 3d": {"electrons_per_atom": 2.7, "centre_eV": -2.78, "lower_mark_eV": -5.5, "upper_mark_eV": -0.6}, "Pd 4d": {"electrons_per_atom": 9.3, "centre_eV": -3.01, "lower_mark_eV": -5.3, "upper_mark_eV": -0.9}, "Pt 5d": {"electrons_per_atom": 9.0, "centre_eV": -3.41, "lower_mark_eV": -5.5, "upper_mark_eV": -0.9}}, "states_at_the_fermi_level_per_eV_per_atom": 0.73, "mean_states_per_eV_per_atom_in_ranges_from_the_fermi_level": {"−1.5 to 0 eV": 1.11, "−0.3 to 0 eV": 0.82, "0 to 0.3 eV": 0.53, "0 to 1.5 eV": 0.69}, "shares_at_the_fermi_level_percent": {"Pt 5d": 39, "Pd 4d": 39, "Ti 3d": 10, "the rest": 12}, "states_at_the_fermi_level_per_eV_per_atom_of_its_element": {"Ti 3d": 0.45, "Pd 4d": 0.68, "Pt 5d": 0.68}}, "structure": {"cell": {"a": 11.714, "b": 3.87, "c": 8.813, "beta": 115.87}, "sites": [["Ti", "4i", 0.0854, 0, 0.7558], ["Pd", "2a", 0, 0, 0], ["Pd", "4i", 0.1654, 0, 0.5007], ["Pd", "4i", 0.2558, 0, 0.2534], ["Pt", "2d", 0, 0.5, 0.5], ["Pt", "4i", 0.333, 0, 0.9984], ["Pt", "4i", 0.4226, 0, 0.748]], "relaxed_in": "r²SCAN", "starting_structure": "a calculated one from the Alexandria database"}, "ground_state": {"method": "r²SCAN", "program": "our DFT code", "energy_above_hull_meV_per_atom": 6, "magnetic_order": "none"}, "notes_on_the_results": {"notes": ["Within 1.5 eV of the Fermi level the density of states, per eV and atom and averaged over about 0.1 eV, is highest (1.46) at the lower end of that range. Within 1.5 eV of the Fermi level it is lowest (0.36) at +0.50 eV."]}, "run_times": {"this_property": ["Our DFT code, r²SCAN single point with density of states (12 atoms, 10×10×10 k-mesh, 19×19×19 k-mesh for the density of states): 9.6 min on 16 vCPUs (AMD EPYC)."]}}